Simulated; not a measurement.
{"formula": "Ni2PtUO8", "space_group": "Cmmm", "property": "magnetic ground state among collinear orders", "method": {"name": "r²SCAN+U (U = 2.4 eV on Ni and 1 eV on uranium)", "program": "dft", "known_error": "On oxides and halides with a U in our tests, it told rightly whether a magnet has a net moment or is an antiferromagnet in 158 of 184, missed measured ordered moments by 0.3 μB on average, and gave an order to 10 of 11 that really have none."}, "notes": ["The moments are spins alone, and a site's is that within a sphere whose radius is about 0.4 of its atom's shortest bond.", "A label such as O1 counts that element's sites, in the structure's order.", "The values with spin–orbit coupling rest on a further run, with no atom moved and the spins started along c. All the others leave it out.", "The polarisation is averaged over about 0.1 eV."], "caution": "Some of these results are doubtful; see the notes after them.", "values": {"magnetic_order": "ferromagnetic", "kind_of_order_is_decided_in_this_method": true, "net_moment_μB_per_formula_unit": 4.0, "magnetisation_T": 0.34, "site_moments_μB": {"Ni": 1.58, "Pt": 0.11, "U": 0.07, "O1": 0.28}, "spin_polarisation_at_fermi_level_percent": 100, "whole_band_gap_of_the_insulating_spin_eV": 0.72, "with_spin_orbit": {"sizes_of_spin_moments_μB": {"Ni": 1.59, "O": {"from": 0.01, "to": 0.27}}, "net_spin_moment_μB_per_formula_unit": 4.03}, "without_it_on_the_same_k_points": {"sizes_of_spin_moments_μB": {"Ni": 1.58, "O": {"from": 0.01, "to": 0.27}}, "net_spin_moment_μB_per_formula_unit": 4.0}, "list_of_orders": [{"order": "parallel spins", "energy_meV_per_magnetic_atom": 0}, {"order": "spins opposed in none of the Ni–Ni pairs at 3.01 Å, none at 3.30 Å, all at 4.63 Å and none at 6.42 Å", "energy_meV_per_magnetic_atom": 15.1}, {"order": "spins opposed in none of the Ni–Ni pairs at 3.01 Å, none at 3.30 Å, half at 4.63 Å and none at 6.42 Å", "energy_meV_per_magnetic_atom": 15.9}, {"order": "spins opposed in none of the Ni–Ni pairs at 3.01 Å, all at 3.30 Å, all at 4.63 Å and none at 6.42 Å", "energy_meV_per_magnetic_atom": 31}, {"order": "spins opposed in all of the Ni–Ni pairs at 3.01 Å, all at 3.30 Å, all at 4.63 Å and none at 6.42 Å", "energy_meV_per_magnetic_atom": 84}]}, "structure": {"cell": {"a": 6.423, "b": 6.676, "c": 6.315}, "sites": [["Ni", "4k", 0, 0, 0.2385], ["Pt", "2b", 0.5, 0, 0], ["U", "2c", 0.5, 0, 0.5], ["O", "4g", 0.2011, 0, 0], ["O", "4h", 0.1914, 0, 0.5], ["O", "8n", 0, 0.302, 0.2376]], "relaxed_in": "r²SCAN+U (U = 2.4 eV on Ni and 1 eV on uranium)", "starting_structure": "a calculated one from the Alexandria database"}, "ground_state": {"method": "r²SCAN+U", "program": "dft", "energy_above_hull_meV_per_atom": 52}, "notes_on_the_results": {"notes": ["By their coarse meshes of k-points, the list's energies can be several meV off.", "This is the lowest state found from 16 collinear starts. The list's distances and energies, per Ni, are from rougher runs with fewer k-points, on the structure relaxed from parallel spins. With the two compared states relaxed and with the full k-points, the best other state lies 15.6 meV per Ni higher. The list leaves out further states, from +40 up.", "The electrons with a U may settle in several states, and this is the lowest that a search found in this cell.", "It is a half-metal, with its gap in the minority spin.", "The crystal comes out as a metal with its U, which suits insulators: a U favours moments, and an order of charges or orbitals that would open a gap can be missed."]}}